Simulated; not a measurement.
{"formula": "Cu3Al", "space_group": "P4/mmm", "property": "orbital make-up of the electronic states", "method": {"name": "r²SCAN, with Löwdin's projections of the states", "program": "our DFT code", "known_error": "In our tests on 61 crystals, our DFT code and VASP agreed within 0.05 eV on a centre and 1 point on a share nine times in ten, but another choice of orbitals often changes a share by 10 to 60% of itself, and typically moves a centre by 0.1 eV, or by 0.3 for an early metal's d and 0.7 for a metal's p."}, "notes": ["Our DFT code projects the states on free atoms' orbitals, made orthogonal by Löwdin's method, and our own script averages over energy, so counts and shares are approximate.", "A shell's centre is the mean energy of the middle 80% of its filled states, over all its element's atoms, and its marks are the means around their 10% and 90% points. Its count includes its share of the bonds, so a formally empty shell has one too.", "Energies are from the Fermi level, and states are counted down to −12 eV, or −17 for Al 3p. A shell may have gaps between its marks, so its centre is a mean and needn't be a level. Weight in a distant band can pull a mark far out, and the centre too.", "Densities of states are of both spins, and are converged to about 5%, except beside narrow peaks and in dips. Those at the Fermi level are averaged over about 0.1 eV, so beside a steep edge they take in its tail.", "The rest of the states lies in shells that aren't named, such as most elements' outer s, or in no orbital, as between the atoms. Most metals' empty p shells aren't projected on, so their neighbours' counts and shares take in part of that weight."], "structure": {"cell": {"a": 3.629, "c": 3.667}, "sites": [["Cu", "1a", 0, 0, 0], ["Cu", "2e", 0, 0.5, 0.5], ["Al", "1c", 0.5, 0.5, 0]], "relaxed_in": "r²SCAN", "starting_structure": "a calculated one from the Alexandria database"}, "values": {"filled_shells": {"Cu 3d": {"electrons_per_atom": 9.7, "centre_eV": -3.53, "lower_mark_eV": -4.9, "upper_mark_eV": -2.4}, "Al 3p": {"electrons_per_atom": 2.7, "centre_eV": -4.12, "lower_mark_eV": -7.8, "upper_mark_eV": -0.5}}, "states_at_the_fermi_level_per_eV_per_atom": 0.28, "mean_states_per_eV_per_atom_in_ranges_from_the_fermi_level": {"−1.5 to 0 eV": 0.34, "−0.3 to 0 eV": 0.3, "0 to 0.3 eV": 0.28, "0 to 1.5 eV": 0.23}, "shares_at_the_fermi_level_percent": {"Al 3p": 43, "Cu 3d": 25, "the rest": 32}, "states_at_the_fermi_level_per_eV_per_atom_of_its_element": {"Cu 3d": 0.093, "Al 3p": 0.49}}, "ground_state": {"method": "r²SCAN", "program": "our DFT code", "energy_above_hull_meV_per_atom": 11, "magnetic_order": "none"}, "repeats": [{"of": "the analysis of the shells", "report": ["Our own script projected VASP's r²SCAN states of our DFT code's structure on free atoms' orbitals, made orthogonal by Löwdin's method, so counts and shares are approximate.", "Filled states per atom, of the shells that this analysis covers, with their centre, and in brackets their mean energies around the 10% and the 90% mark: Cu 3d, 9.8 electrons at −3.54 eV (−4.90 to −2.38); Al 3p, 2.8 electrons at −4.13 eV (−7.78 to −0.53).", "Energies are from the Fermi level, and states are counted down to −12 eV, or −17 for Al 3p. A shell may have gaps between its marks, and a little weight in a distant band can pull either one far out."]}, {"of": "the analysis of the Fermi level", "report": ["Our own script projected VASP's r²SCAN states of our DFT code's structure on free atoms' orbitals, made orthogonal by Löwdin's method, so counts and shares are approximate.", "States at the Fermi level, per eV and per atom of each element: Cu 3d 0.094 and Al 3p 0.514. So the states there are 24% Cu 3d, 45% Al 3p and 31% in other orbitals.", "All the states, of both spins, per eV and atom: 0.288 at the Fermi level. Below it they average 0.303 over 0.3 eV and 0.338 over 1.5 eV, and above it 0.277 and 0.227.", "Within 1.5 eV of the Fermi level, and averaged over about 0.1 eV, that density is highest (0.42) at −1.15 eV. It is lowest (0.17) at the upper end of that range."]}], "notes_on_the_results": {"notes": ["Within 1.5 eV of the Fermi level the density of states, per eV and atom and averaged over about 0.1 eV, is highest (0.43) at −1.10 eV. Within 1.5 eV of the Fermi level it is lowest (0.17) at the upper end of that range.", "The remaining notes are on the crystal's structure and ground state.", "The crystal's structure is within 0.1 Å of space group Pm-3m.", "The crystal lies 11 meV per atom above another structure of this formula, one from the Materials Project in space group Pmmn."]}, "run_times": {"this_property": ["Our DFT code, r²SCAN single point with density of states (4 atoms, 10×10×10 k-mesh, 18×18×18 k-mesh for the density of states): 18 s on 4 vCPUs (AMD EPYC)."]}}